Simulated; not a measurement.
{"formula": "In2AlN3", "space_group": "Cmc2_1", "property": "point defect", "of": {"defect": "interstitial N"}, "method": {"name": "HSE06 supercell at one k-point, with the atoms held where r²SCAN left them after a search in PBEsol, and corrected for its size", "program": "VASP 6.6.1, with our DFT code for the band gap and the permittivities, and pydefect 0.10.1 for the correction", "known_error": "This sort of defect wasn't checked systematically, but donors' levels deeper than 0.1 eV were 0.3 eV from measured ones on average, and anion vacancies' 0.5 eV."}, "notes": ["Charges from +3 to −3 were calculated, in a supercell of 72 atoms whose images lie 10.2 Å apart. There, at one mean-value k-point, away from Γ, VASP relaxed 24 defect structures with PBEsol, and then, with r²SCAN, the best at each charge that the defect held. A relaxation stops, often at its first step in the second functional, once it is predicted to gain under 4 meV more in the first or 8 meV in the second, and that gain is counted. One that runs out of steps may have up to 50 meV left. The size correction (after Kumagai and Oba) uses a static permittivity of 10.5 to 12.1 by axis.", "Each charge's spin was chosen at a k-point that splits degenerate levels, and in PBEsol unless another came close there, so a higher one may be the true one. Only its likeliest places were calculated, so a lower one may have been missed. Only the nearest neighbours are listed, so longer bonds may be left out.", "The remaining notes are on the crystal's structure and ground state.", "The gap in r²SCAN is typically 20 to 30% too narrow, by our tests."], "caution": "Some of these results are doubtful; see the notes after them.", "values": {"host_band_gap_eV": 2.06, "stable_charges": [2, 1, 0], "transition_levels": [{"charges": "+2/+1", "above_valence_band_eV": 0.46, "below_conduction_band_eV": 1.6}, {"charges": "+1/0", "above_valence_band_eV": 1.96, "below_conduction_band_eV": 0.1}]}, "structure": {"cell": {"a": 10.206, "b": 5.874, "c": 5.442}, "sites": [["In", "8b", 0.1619, 0.1736, 0], ["Al", "4a", 0, 0.341, 0.4976], ["N", "4a", 0, 0.3681, 0.1487], ["N", "8b", 0.1512, 0.1817, 0.601]], "relaxed_in": "r²SCAN", "starting_structure": "a calculated one from the Alexandria database"}, "ground_state": {"method": "r²SCAN", "program": "our DFT code", "energy_above_hull_meV_per_atom": 12, "magnetic_order": "none"}, "notes_on_the_results": {"notes": ["VASP then ran HSE06 on five of the defect's structures and on the perfect cell, with the atoms held. Those are the states that were stable in r²SCAN or might become so, and the hybrid hasn't tested any other charge. The valence-band top is the perfect cell's highest level, moved by r²SCAN's step from its k-point to the true top, and the gap of 2.1 eV is HSE06's by our DFT code.", "As the Fermi level rises through the gap, the defect's charge goes from +2 to +1, then 0. (+2/+1) lies 0.46 eV above the valence-band top and 1.60 eV below the conduction-band bottom. (+1/0) lies 1.96 eV above the valence-band top and 0.10 eV below the conduction-band bottom. No negative state was found to be stable in the gap (though the crossing (0/−1) lies only 0.36 eV inside the conduction band).", "Counting from the valence-band top, the study from r²SCAN's energies, in the same gap, has (+2/+1) at 0.58 eV; (+1/0) at 1.94 eV.", "At a charge of 0, with one unpaired electron and 56% of the atoms' spin on one N, it has 1 N at 1.40 Å. At a charge of +1, with two unpaired electrons and 80% of the atoms' spin on two N, it has 1 N at 1.29 Å, and one N atom has moved 0.8 Å away from it. At a charge of +2, with one unpaired electron and 61% of the atoms' spin on one N, it has 1 N at 1.22 Å.", "At a charge of +2, HSE06 leaves a force of 2.1 eV/Å, net of any in the perfect cell, on an atom, so that state might gain up to some tenths of an eV by relaxing."]}, "run_times": {"this_property": ["Our DFT code, r²SCAN single point (12 atoms, 72 k-points): 8 s on 4 vCPUs (Intel Xeon Platinum 8259CL).", "Our DFT code, HSE06 single point with band energies (12 atoms, 90 k-points, bands at 1 k-point): 50 s on 16 vCPUs (AMD EPYC).", "Our DFT code, r²SCAN single point with band energies (12 atoms, 150 k-points, bands at 4 k-points): 12 s on 4 vCPUs (AMD EPYC).", "Our DFT code, r²SCAN DFPT Γ-point phonons, permittivity and Born charges with their ground state (12 atoms, 144 k-points, 576-point k-mesh for the density and further k-points of its own for the field's response): 8.1 min on 4 vCPUs (Intel Xeon 6975P-C).", "pydefect, finite-size charge corrections, 32 runs: 2 to 4 s each on 4 vCPUs, summing to 84 s.", "Its runs, timed or not, include those on the perfect crystal, and the semilocal search for the defect's structures."]}}